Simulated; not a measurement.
{"formula": "BaFe2Se3", "space_group": "Pmc2_1", "property": "refractive index and optical absorption", "method": {"name": "r²SCAN+rVV10 by independent particles, moved to HSE06's gap, without excitons, local fields, phonons or spin–orbit coupling", "program": "dft", "known_error": "We have no test on magnets, and in our tests on 54 other crystals with direct gaps over 1.2 eV, it missed the refractive index measured below the gap by 3% on average."}, "notes": ["In a magnet one shift for all transitions is crude, and those within an ion's own shell, which colour many such crystals, are missing.", "HSE06 can open a false gap in a magnetic chalcogenide, pnictide or intermetallic compound of V, Cr, Fe, Co or Ni that is really a metal, or make a real gap far too wide: in one of our tests three times the measured one.", "The onsets share the error of HSE06's gap. In our tests on 44 magnetic insulators of 3d metals, HSE06 missed the measured gap, mostly an edge of absorption, by 0.7 eV on average, and was usually too wide.", "The remaining notes are on the crystal's structure and ground state.", "Without a U, the gap in r²SCAN+rVV10 of a compound with moments on an open d shell can be several times too narrow.", "r²SCAN+rVV10 can choose the wrong magnetic order, or give one to a crystal that really has none."], "structure": {"cell": {"a": 5.374, "b": 9.146, "c": 12.08}, "sites": [["Ba", "2a", 0, 0.2239, 0], ["Ba", "2b", 0.5, 0.2711, 0.3681], ["Fe", "4c", 0.2638, 0.1114, 0.6797], ["Fe", "4c", 0.2647, 0.3971, 0.6956], ["Se", "2a", 0, 0.0608, 0.2775], ["Se", "2a", 0, 0.2676, 0.5656], ["Se", "2a", 0, 0.4838, 0.3292], ["Se", "2b", 0.5, 0.0115, 0.0403], ["Se", "2b", 0.5, 0.2396, 0.8267], ["Se", "2b", 0.5, 0.4248, 0.093]], "relaxed_in": "r²SCAN+rVV10", "starting_structure": "a measured one from the Crystallography Open Database"}, "values": {"refractive_index_at_long_wavelengths": 2.76, "electronic_permittivity": 7.64, "refractive_index_at_589_nm": 3.86, "refractive_index_at_589_nm_by_polarisation": {"along a": 4.33, "along b": 4.09, "along c": 3.04}, "birefringence_at_long_wavelengths": 0.285, "birefringence_at_589_nm": 1.285, "abbe_number": null, "onset_of_direct_absorption_at_1_per_μm_eV": 2.03, "onset_above_band_gap_eV": 0.01, "onset_of_direct_absorption_at_10_per_μm_eV": 2.09, "direct_absorption_at_589_nm_per_μm": 13, "efficiency_of_an_ideal_solar_cell_0.5_μm_thick_by_direct_absorption_percent": 22.1}, "ground_state": {"method": "r²SCAN+rVV10", "program": "dft", "energy_above_hull_meV_per_atom": 0, "magnetic_order": "antiferromagnetic"}, "notes_on_the_results": {"notes": ["Every transition is moved up by 0.99 eV, which makes the least direct gap 2.03 eV, as in HSE06. That is also its band gap, to within 0.02 eV.", "The transition across r²SCAN+rVV10's least direct gap is weak: its Kane energy 2|p|²/m is 0.04 eV, as a mean over polarisations (0.00 along a, 0.00 along b and 0.10 along c). The first transition at that point whose mean Kane energy is 1 eV or more lies 1.47 eV higher. But absorption is strong just above that gap, so the transition across the least direct gap doesn't describe the edge.", "The polarisations' onsets lie close together: their spread, from where one reaches 1 per μm to where all do, is 0.01 eV.", "Up to 9 eV, the mean ε₂, smoothed, has peaks of 8.5 at 3.2 eV and 6.8 at 5.9 eV.", "Light of 589 nm lies above the direct gap, so the index there is the real part of a complex one, which we haven't tested and which can change fast with the wavelength. The mean index doesn't rise from 656 nm to 486, where it is 3.29 and 3.15, so it has no Abbe number.", "Sunlight (AM1.5G) offers 14.1 mA/cm² above the band gap of 2.02 eV, of which a film 500 nm thick on a mirror, with no reflection at its front, absorbs 14.0. With only the radiative loss of a perfect absorber with that gap, a film's efficiency would be 22.1%.", "The remaining notes are on the crystal's structure and ground state.", "The crystal's relaxation began in space group Pnma with 24 atoms in the primitive cell, and didn't keep that symmetry."]}, "run_times": {"this_property": ["HSE06 single point with band energies (48 atoms, 4 k-points, bands at 3 k-points, spin-polarised): 3.2 min on 32 vCPUs (AMD EPYC).", "r²SCAN+rVV10 single point with independent-particle optics (48 atoms, 36 k-points, 335 empty bands, spin-polarised): 67 min on 32 vCPUs (AMD EPYC).", "r²SCAN+rVV10 single point with independent-particle optics (48 atoms, 36 k-points, 1 k-point for the optics, 190 empty bands, spin-polarised): 8.0 min on 16 vCPUs (AMD EPYC).", "Together these used 40 vCPU-hours."]}}